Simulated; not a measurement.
{"formula": "Ta2CrFe3", "space_group": "R-3m", "property": "magnetic ground state among collinear orders", "method": {"name": "r²SCAN", "program": "dft", "known_error": "On metals of V to Ni other than oxides and halides in our tests, it told rightly whether a magnet has a net moment or is an antiferromagnet in 82 of 96, made strong magnets' net moments 14% too large on average, and gave moments to 13 of 22 that have no magnetic order. Its competing phases and elements may have used any of our builds. Put on one zero, their energies agreed within 0.13 meV per atom in nine of ten, but about one magnetic run in fifty ended in another state."}, "notes": ["The moments are spins alone, and a site's is that within a sphere whose radius is about 0.4 of its atom's shortest bond.", "The values with spin–orbit coupling rest on a further run, with no atom moved and the spins started along c. All the others leave it out.", "r²SCAN puts the magnetic metals Cr, Fe and Co too low in energy beside many of their compounds, so one that has been made can seem unstable, most of all where that element is among its competing phases.", "Plain r²SCAN's moments in the antiferromagnetic metals that we tested were about right where the measured ones are large, but 1 to 2 μB too high where those are about 2 μB or less. Plain r²SCAN also gives moments, small or large, to many metals that have no magnetic order."], "caution": "Some of these results are doubtful; see the notes after them.", "structure": {"cell": {"a": 4.846, "c": 11.851}, "sites": [["Ta", "6c", 0, 0, 0.3735], ["Cr", "3a", 0, 0, 0], ["Fe", "9d", 0.5, 0, 0.5]], "relaxed_in": "r²SCAN", "starting_structure": "a calculated one from the Alexandria database"}, "values": {"magnetic_order": "antiferromagnetic", "kind_of_order_is_decided_in_this_method": true, "net_moment_μB_per_formula_unit": 0.0, "site_moments_μB": {"Ta": [0.06, -0.06, 0.0], "Cr": [0.55, -0.55], "Fe": [2.3, -2.3]}, "with_spin_orbit": {"sizes_of_spin_moments_μB": {"Cr": 0.51, "Fe": 2.29}}, "without_it_on_the_same_k_points": {"sizes_of_spin_moments_μB": {"Cr": 0.52, "Fe": 2.29}}, "list_of_orders": [{"order": "the ground state's order (spins opposed in none of the Fe–Fe pairs at 2.41 Å and half of the Cr–Fe pairs at 2.46 Å)", "energy_meV_per_magnetic_atom": -36}, {"order": "parallel spins (1.5 μB on Cr)", "energy_meV_per_magnetic_atom": 0}, {"order": "Cr opposed to Fe (spins opposed in none of the Fe–Fe pairs at 2.41 Å and all of the Cr–Fe pairs at 2.46 Å) (1.5 μB on Cr)", "energy_meV_per_magnetic_atom": 27}]}, "ground_state": {"method": "r²SCAN", "program": "dft", "energy_above_hull_meV_per_atom": 38}, "notes_on_the_results": {"notes": ["By their coarse meshes of k-points, the list's energies can be several meV off.", "Spins are opposed in half of the Cr–Fe pairs at 2.42 Å and in none of the Fe–Fe pairs at 2.42 Å. The spins form (001) layers 2.0 Å apart, two up and two down.", "This is the lowest state found from 16 collinear starts. The list's distances and energies, per Cr or Fe atom, are from rougher runs with fewer k-points, on the structure relaxed from parallel spins. With the two compared states relaxed and with the full k-points, this state lies 47 meV per Cr or Fe atom below parallel spins. The list leaves out further states, from +49 up.", "In its magnetic order, a distortion shifts atoms by up to 0.02 Å, which is averaged out in the structure that is given."]}}